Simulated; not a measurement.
{"formula": "LaMn2SiC", "space_group": "Cmcm", "property": "altermagnetism and spin splitting", "method": {"name": "r²SCAN", "program": "dft", "known_error": "Its classing of a given order agreed with a second analysis for all 137 antiferromagnets in our tests, so it is as sure as the calculated order and structure."}, "notes": ["The remaining notes are on the crystal's structure and ground state.", "r²SCAN can give a metal moments that are too large, or that the real one lacks, and can choose the wrong order."], "values": {"is_altermagnet": false, "largest_spin_moment_within_a_sphere_μB": 2.59, "best_other_order_less_best_altermagnet_meV_per_magnetic_atom": -103}, "structure": {"cell": {"a": 3.978, "b": 11.109, "c": 7.24}, "sites": [["La", "4c", 0, 0.4528, 0.25], ["Mn", "8f", 0, 0.1665, 0.0612], ["Si", "4c", 0, 0.7329, 0.25], ["C", "4a", 0, 0, 0]], "relaxed_in": "r²SCAN", "starting_structure": "a calculated one from the Alexandria database"}, "ground_state": {"method": "r²SCAN", "program": "dft", "energy_above_hull_meV_per_atom": 41, "magnetic_order": "antiferromagnetic"}, "notes_on_the_results": {"notes": ["In the calculated order, spins are parallel out to 2.73 Å, and opposed in all of the Mn–Mn pairs at 2.86 Å and in none at 3.80 Å. The real crystal's pattern can be another.", "It isn't an altermagnet, since a translation takes one spin's atoms to the other's, which makes the two spins' bands the same at every k-point. Of the orders that were searched, the best altermagnet lies 103 meV per Mn higher. That compares the best order of each sort on the structure and k-points of the search's rougher runs, and so leaves out what each gains by relaxing."]}}